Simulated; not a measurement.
{"formula": "La4SnPSe2", "space_group": "P2/m", "property": "optical response and colour of a metal", "method": {"name": "r²SCAN+rVV10", "program": "dft", "known_error": "In our tests on 21 metals, its reflectance near 633 nm missed the measured one by 4 percentage points in the median, but by 19 to 28 in copper, TiN and AuAl₂, and in an earlier test by 38 in VN."}, "notes": ["The spectrum is that of independent particles, without local fields or spin–orbit coupling. The free electrons' damping isn't calculated, but taken as 0.1 eV. The transitions between bands are smeared by 0.1 eV, and their lifetimes, which would smooth peaks and dips, are left out.", "A reflectance is a flat surface's at normal incidence, and the colour is that of its mirror reflection in daylight. They and ε are means over polarisations. The film is free-standing and has that mean ε, and the sunlight is AM1.5G. The sphere is far smaller than the wavelength, and a value for a range is a mean over photon energy. The dip is the lowest clear local minimum from 390 to 750 nm, and its place is only rough.", "r²SCAN+rVV10 misplaces the f levels of La, so the transitions from or to them are unreliable.", "The lowest plasmon is taken as the first energy at which ε₁ rises through zero with an ε₂ under 2, or under 5 if that zero is sharp. The strongest peak of energy loss can lie far higher. Over 8 eV ε₁ often grazes zero, so the plasmon can be many eV wide, and another zero could have counted. Its energy hasn't been tested against measurement."], "values": {"unscreened_plasma_energy_of_free_electrons_eV": 3.06, "polarisation_of_plasmon_and_onset": "none, as they are those of the mean ε", "lowest_plasmon_eV": 11.92, "interband_onset_eV": null, "reflectance_percent": {"450 nm": 32, "550 nm": 29, "633 nm": 29, "650 nm": 30}, "permittivity_at_633_nm": {"ε1": 5.3, "ε2": 6.8}, "dip_in_reflectance": {"wavelength_nm": 570, "reflectance_percent": 28}, "interband_ε2": {"0.5 eV": 4.1, "0.75 eV": 3.7, "1 eV": 6.1, "1.25 eV": 8.3, "1.5 eV": 8.2, "2 eV": 6.6, "3 eV": 7.8, "5 eV": 7.6}, "colour_CIELAB": {"L*": 61, "a*": 0, "b*": -4, "C*": 4}, "sunlight_absorbed_by_an_opaque_piece_percent": 66, "daylight_through_a_10_nm_film_percent": 51, "width_of_hyperbolic_range_eV": 0.0, "absorption_of_a_small_sphere_in_water_um2_per_um3": {"400 to 700 nm": 14, "700 to 1350 nm": 8.1}, "mean_interband_ε2_from_800_to_2500_nm": 6.1}, "structure": {"cell": {"a": 7.598, "b": 4.398, "c": 7.619, "beta": 109.51}, "sites": [["La", "2m", 0.2406, 0, 0.7382], ["La", "2n", 0.2489, 0.5, 0.2587], ["Sn", "1a", 0, 0, 0], ["P", "1f", 0, 0.5, 0.5], ["Se", "1e", 0.5, 0.5, 0], ["Se", "1g", 0.5, 0, 0.5]], "relaxed_in": "r²SCAN+rVV10", "starting_structure": "a calculated one from the Alexandria database"}, "ground_state": {"method": "r²SCAN+rVV10", "program": "dft", "energy_above_hull_meV_per_atom": 44, "magnetic_order": "none"}, "notes_on_the_results": {"notes": ["The mean ε₁ first rises through zero at 0.82 eV, but with an ε₂ of 5.7 that is too damped to count as a plasmon. The lowest zero that is sharp, or has little loss, is the plasmon at 11.92 eV.", "Up to 8 eV, the mean ε₂ of the transitions between bands has local peaks of 8.4 at 1.4 eV, 8.1 at 2.8 eV, 8.6 at 4.3 eV and 7.7 at 6.5 eV. It is already over 1 at 0.3 eV, the lowest energy that is looked at, so no onset is given. A clear window, in which it stays under 1 just above the plasmon, is looked for only where the plasmon lies under 5 eV.", "At 633 nm, depending on the polarisation, the reflectance runs from 27 to 31%, a contrast of 4 points.", "Between 0.5 and 5 eV, a small sphere of it in water absorbs with its most prominent peak at 0.75 eV, where its cross-section for each volume is 14 μm² per μm³ and ε is −3.2 + 4.2i for the polarisation that absorbs most. By 5 eV that cross-section has risen further, to 42. The sphere's plasmon needs ε₁ near −3.5 and a small ε₂.", "From 6.43 eV to 6.79 eV, ε₁ is negative for one polarisation and positive for another, and that is the widest of several such stretches. But to count as hyperbolic it has to be larger in size than ε₂ in both, and no such range is 0.05 eV wide. Within that stretch it comes nearest at 6.62 eV, where ε is −1.0 + 8.0i at 9° from c and 0.95 + 7.7i nearly perpendicular to the bc plane."]}, "run_times": {"this_property": ["r²SCAN+rVV10 single point with independent-particle optics (8 atoms, 250 k-points, 162 bands, k·p interpolation between the k-points): 30 s on 16 vCPUs (AMD EPYC)."]}}